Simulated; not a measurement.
{"formula": "CuFeS2", "space_group": "I-42d", "property": "the phonon spectrum, its stability, and the vibrational entropy and zero-point energy", "method": {"name": "harmonic phonons, starting from the crystal as relaxed in r²SCAN", "program": "dft", "settings": {"functional": "r2SCAN"}, "run_in": "r²SCAN", "as_run": ["Harmonic phonons with r²SCAN, by frozen waves at 4 distinct wavevectors, interpolated by phonopy from a superlattice that is at least 10 Å across. The LO–TO splitting is from Born charges and ε∞ found by perturbation theory with PBEsol+U, on the crystal as relaxed in that."], "by_quantity": ["standard entropy: r²SCAN, harmonic, at 298 K", "heat capacity: r²SCAN, harmonic, at constant volume, at 298 K", "highest phonon at Γ without LO–TO splitting: r²SCAN, harmonic"], "in_general": "Force constants come from frozen waves, after relaxing the crystal again if the functional is another, and the LO–TO splitting from Born charges. Anharmonicity is left out, so a structure that heat keeps stable can have imaginary modes. Soft modes depend strongly on the cell, and therefore on the functional. Nine in ten simple crystals' entropies lie within 6% of measured ones (76 tests; CRC Handbook; Robie and Hemingway, 1995). The DFT code gives the forces and Born charges. Our own scripts find the force constants and frequencies at the calculated wavevectors. phonopy interpolates between them, and the scripts sum over its modes."}, "notes": ["Dispersion: every mode's frequency in cm⁻¹ along three lines from Γ, in the reciprocal axes of the conventional cell, up to the wave that doubles the primitive cell. A point with * is interpolated. At ζ = 0 the modes have the field of a long wave along that line."], "structure": {"cell": {"a": 5.262, "c": 10.398}, "sites": [["Cu", "4a", 0, 0, 0], ["Fe", "4b", 0, 0, 0.5], ["S", "8d", 0.2548, 0.25, 0.125]], "relaxed_in": "r²SCAN", "starting_structure": "a measured one from the Crystallography Open Database"}, "values": {"has_no_imaginary_phonon_by_r²SCAN": true, "lowest_optical_phonon_at_Γ_(negative_if_imaginary)_by_r²SCAN_in_cm⁻¹": 83, "highest_phonon_at_Γ_without_the_LO_shift_by_r²SCAN_in_cm⁻¹": 361, "lowest_phonon_among_the_waves_that_double_the_cell_(negative_if_imaginary)_by_r²SCAN_in_cm⁻¹": 64, "most_imaginary_phonon_(negative_or_0_if_there_is_none)_by_r²SCAN_in_cm⁻¹": 0, "top_of_the_phonon_spectrum_by_r²SCAN_in_cm⁻¹": 380, "mean_phonon_frequency_by_r²SCAN_in_cm⁻¹": 214, "ratio_of_the_lowest_phonon_gap's_upper_edge_to_its_lower_(1_if_there_is_no_gap)_by_r²SCAN": 1.33, "zero-point_energy_by_r²SCAN_in_meV_per_atom": 39.7, "vibrational_entropy_at_298_K_by_r²SCAN_in_J/(K·mol_of_atoms)": 29.8, "harmonic_heat_capacity_at_298_K_by_r²SCAN_in_J/(K·mol_of_atoms)": 22.4}, "notes_on_the_results": {"notes": ["Harmonic phonons with r²SCAN, by frozen waves at 4 distinct wavevectors, interpolated by phonopy from a superlattice that is at least 10 Å across. The LO–TO splitting is from Born charges and ε∞ found by perturbation theory with PBEsol+U, on the crystal as relaxed in that.", "Stability: no mode is imaginary at the wavevectors that were calculated, and the interpolation finds none between them, though it can miss a weak instability to a uniform strain.", "At Γ the optical modes are at 83 (×2), 98, 99, 111 (×2), 182 (×2), 196, 266, 269 (×2), 291, 301, 323 (×2), 337, 343, 350 (×2) and 361 cm⁻¹. That is without the field of a longitudinal wave, with which the highest is 380 cm⁻¹. No mode elsewhere is higher.", "On the zone's boundary, where a wave doubles the cell, the lowest mode at each point is 64 cm⁻¹ at q = (1/2, 1/2, 0), 66 cm⁻¹ at q = (1/2, 0, 1/2) and 68 cm⁻¹ at q = (0, 0, 1). The softest has 69% of its kinetic energy on Cu and 24% on S. Cu moves furthest. Here q is in the reciprocal axes of the conventional cell.", "Branches, with each element's share of their kinetic energy: 12 from 0 to 196 cm⁻¹ (44% Cu, 34% Fe, 22% S); 12 from 260 to 380 cm⁻¹ (78% S, 16% Fe). The gap between them is 64 cm⁻¹ wide, and the frequency of its upper edge is 1.33 times that of its lower edge.", "The mean frequency is 214 cm⁻¹. By element it is 124 for Cu, 196 for Fe and 267 for S. At 298 K the root-mean-square displacement along one axis, averaged over all directions, is 0.122 Å for Cu, 0.099 Å for Fe and 0.100 Å for S.", "The zero-point energy is 39.7 meV per atom, and the vibrational free energy, with it, is −7 meV per atom at 298 K, −128 at 600 K and −348 at 1000 K. At 298 K the entropy is 29.8 and the heat capacity at constant volume 22.4 J/(K·mol of atoms), which is 90% of 3R. These leave out anharmonicity, thermal expansion and the spins' part.", "Along (ζ, 0, 0), ζ = 0: 0 (×3), 83, 84, 98, 99, 111, 111, 182, 182, 196, 266, 269, 270, 291, 301, 323, 331, 337, 343, 350, 361, 362; ζ = 1/4*: 42, 45, 76, 82, 84, 96, 98, 110, 111, 178, 179, 192, 262, 268, 272, 287, 297, 316, 335, 340, 342, 355, 359, 362; ζ = 1/2*: 67, 72, 75, 80, 95, 100, 105, 109, 138, 166, 172, 187, 260, 270, 274, 279, 292, 311, 331, 345, 347, 358, 361, 362; ζ = 3/4*: 67, 73, 75, 85, 89, 97, 102, 106, 151, 153, 180, 186, 263, 270, 273, 274, 300, 315, 327, 340, 350, 356, 362, 363; ζ = 1: 68 (×2), 75 (×2), 94 (×2), 102 (×2), 147 (×2), 186 (×2), 267 (×2), 272 (×2), 319 (×2), 327 (×2), 351 (×2), 366 (×2).", "Along (ζ, ζ, 0), ζ = 0: as above; ζ = 1/8*: 25, 33, 58, 82, 85, 98, 98, 109, 112, 179, 181, 194, 264, 269, 271, 289, 299, 319, 333, 339, 342, 354, 358, 364; ζ = 1/4*: 46, 61, 76, 81, 94, 97, 97, 111, 112, 173, 178, 189, 262, 269, 270, 284, 299, 315, 337, 337, 345, 355, 358, 363; ζ = 3/8*: 60, 68, 76, 76, 82, 88, 97, 109, 143, 168, 177, 184, 262, 268, 270, 278, 303, 313, 336, 339, 349, 354, 359, 359; ζ = 1/2: 64 (×2), 71 (×2), 80 (×2), 104 (×2), 161 (×2), 179 (×2), 265 (×2), 273 (×2), 309 (×2), 338 (×2), 353 (×2), 357 (×2).", "Along (0, 0, ζ), ζ = 0: 0 (×3), 83 (×2), 98, 99, 111 (×2), 182 (×2), 196, 269, 269 (×2), 291, 301, 323 (×2), 337, 343, 350 (×2), 380; ζ = 1/4*: 22 (×2), 40, 83 (×2), 98, 99, 110 (×2), 183 (×2), 193, 268, 269 (×2), 290, 303, 324 (×2), 331, 349, 350 (×2), 379; ζ = 1/2*: 43 (×2), 75, 81 (×2), 97, 101, 107 (×2), 184, 184 (×2), 267, 268 (×2), 285, 308, 325 (×2), 325, 351 (×2), 355, 376; ζ = 3/4*: 59 (×2), 78 (×2), 91, 95, 104 (×2), 120, 169, 186 (×2), 267 (×2), 268, 278, 314, 322, 326 (×2), 351 (×2), 361, 371; ζ = 1: 68 (×2), 75 (×2), 94 (×2), 102 (×2), 147 (×2), 186 (×2), 267 (×2), 272 (×2), 319 (×2), 327 (×2), 351 (×2), 366 (×2)."]}, "run_times": {"this_calculation": ["r²SCAN single point, 32 runs (spin-polarised): from 24 s (8 atoms, 8×8×8 k-mesh) to 7.3 min (16 atoms, 256 k-points) on 16 vCPUs, summing to 90 min.", "PBEsol+U single point, 3 runs (8 atoms, spin-polarised): from 7 s (75 k-points) to 20 s (256 k-points) on 4 vCPUs (AMD EPYC), summing to 45 s.", "PBEsol+U relaxation (8 atoms, 147 k-points, spin-polarised, 5 steps): 45 s on 4 vCPUs (AMD EPYC).", "PBEsol+U single point with band energies (8 atoms, 245 k-points, bands at 128 k-points, spin-polarised): 14 s on 16 vCPUs (AMD EPYC).", "PBEsol+U single point with band energies, 2 runs (8 atoms, 245 k-points, spin-polarised): 22 s (bands at 15 k-points) and 25 s (bands at 28 k-points) on 4 vCPUs (AMD EPYC).", "PBEsol+U DFPT permittivity and Born charges with their ground state (8 atoms, 245 k-points, 384-point k-mesh for the field's response in a reduced basis, spin-polarised): 2.8 min on 16 vCPUs (AMD EPYC).", "phonopy, phonon spectrum and thermal properties from given force constants (8 atoms): 3 s on 4 vCPUs (AMD EPYC).", "phonopy, phonon dispersion from given force constants (8 atoms): 2 s on 4 vCPUs (AMD EPYC).", "Together these used 25 vCPU-hours."]}}